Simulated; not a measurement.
{"formula": "Sc5IrGa4", "space_group": "P4/mmm", "property": "plasma frequency and Fermi velocity", "method": {"name": "r²SCAN", "program": "The DFT code and BoltzTraP2 26.3.1", "known_error": "In our tests on 28 metals, its plasma frequencies missed the measured ones by 13% in the median and were mostly too high, most of all in the magnets Fe and FeSn, at 1.7 and 2.6 times the measured."}, "notes": ["BoltzTraP2 interpolated the bands from 304 irreducible k-points. The sums over the Fermi surface are at 300 K, without spin–orbit coupling. The plasma frequency is Drude's, unscreened. All electrons are taken to have one mean free path λ, which isn't calculated. Correlations that make electrons heavier are left out."], "structure": {"cell": {"a": 3.31, "c": 16.63}, "sites": [["Sc", "1a", 0, 0, 0], ["Sc", "2g", 0, 0, 0.2051], ["Sc", "2g", 0, 0, 0.4075], ["Ir", "1d", 0.5, 0.5, 0.5], ["Ga", "2h", 0.5, 0.5, 0.1026], ["Ga", "2h", 0.5, 0.5, 0.3065]], "relaxed_in": "r²SCAN", "starting_structure": "a calculated one from the Alexandria database"}, "values": {"plasma_frequency_eV": 3.23, "rms_fermi_velocity_1e5_m_per_s": 4.03, "resistivity_times_mean_free_path_1e-16_ohm_m2": 21.2, "lowest_plasma_frequency_eV": 2.47, "highest_plasma_frequency_eV": 3.55, "resistivity_times_mean_free_path_along_best_axis_1e-16_ohm_m2": 18.3, "resistivity_times_mean_free_path_along_worst_axis_1e-16_ohm_m2": 31.5}, "ground_state": {"method": "r²SCAN", "program": "dft", "energy_above_hull_meV_per_atom": 34, "magnetic_order": "none"}, "notes_on_the_results": {"notes": ["The plasma frequency is 3.55 eV in the ab plane and 2.47 along c, with a root mean square of 3.23. On their own k-mesh, these sums have 0.45 states per eV and atom at the Fermi level.", "The resistivity times λ is 18.3 × 10⁻¹⁶ Ω m² in the ab plane and 31.5 along c, with a harmonic mean of 21.2."]}, "run_times": {"this_property": ["r²SCAN single point with band energies (10 atoms, 288 k-points, bands at 56 k-points): 16 s on 4 vCPUs (AMD EPYC).", "r²SCAN single point with band energies, 4 runs (10 atoms, 288 k-points): from 10 s (bands at 128 k-points) to 19 s (bands at 320 k-points) on 16 vCPUs (AMD EPYC), summing to 58 s.", "BoltzTraP2, band interpolation and Boltzmann transport, 3 runs (10 atoms, 10 bands): from 4 s (128 irreducible k-points) to 7 s (304 irreducible k-points) on 4 vCPUs (Intel Xeon), summing to 16 s.", "Together these used 18 vCPU-minutes."]}}